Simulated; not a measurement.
{"formula": "SrBi2O6", "space_group": "P-31m", "property": "vacancy", "of": {"defect": "O vacancy", "charge": 0}, "method": {"name": "r²SCAN supercell, relaxed in a fixed cell", "program": "dft", "known_error": "In 25 pure metals the vacancy's energy was 0.3 eV from the measured one on average and up to 1.1 eV off, and O's in twelve oxides 0.8 eV and up to 1.9; no alloy or metallic compound was checked, and of magnetic compounds only two oxides, whose O vacancies were 0.3 and 0.9 eV too high."}, "notes": ["It is in a supercell of 72 atoms that repeats every 10.7 Å.", "Only the neutral defect was calculated, though in a crystal with a gap a charged one may cost less.", "The values leave out spin–orbit coupling.", "The remaining notes are on the crystal's structure and ground state.", "The gap in r²SCAN is typically 20 to 30% too narrow, by our tests."], "caution": "Some of these results are doubtful; see the notes after them.", "values": {"formation_energy_with_its_atom_put_in_its_element_eV": 1.9, "the_same_with_no_atom_moved_eV": 2.48, "element_as": "O₂ molecules", "change_of_net_moment_muB": 0.0}, "structure": {"cell": {"a": 5.571, "c": 5.369}, "sites": [["Sr", "1a", 0, 0, 0], ["Bi", "2d", "1/3", "2/3", 0.5], ["O", "6k", 0.3706, 0, 0.2831]], "relaxed_in": "r²SCAN", "starting_structure": "a measured one from the Crystallography Open Database"}, "ground_state": {"method": "r²SCAN", "program": "dft", "energy_above_hull_meV_per_atom": 21, "magnetic_order": "none"}, "notes_on_the_results": {"notes": ["Relaxing moves the nearest atoms: 2 Bi by between 0.26 Å inwards and 0.36 Å outwards.", "The crystal's gap in r²SCAN is 1.77 eV, and the vacancy leaves 2.0 electrons in it, about 1.0 eV above the valence band. Further filled levels lie up to about 0.2 eV above the valence band.", "A learned potential (PET-OMat) gave DFT its first guess. It also pushed the atoms around this vacancy to look for other minima, and the lowest that it reached in that way led DFT to the form that counts. Such a search can miss a still lower one. Also relaxed: the same site from its first guess, 0.30 eV higher (its largest move is Sr's 0.23 Å and its highest filled level lies about 1.2 eV above the valence band).", "The crystal lies above a mixture that has elemental O, so O's chemical potential in it may be above the element's, which would raise the energy by as much.", "The remaining notes are on the crystal's structure and ground state.", "Learned potentials relaxed some other structures of this formula and put them higher, and DFT didn't calculate them, so one may still be lower."]}, "run_times": {"this_property": ["The learned potential PET-OMat, relaxations of a supercell with a vacancy (71 atoms, 1 defect position): 53 s on 16 vCPUs (Intel Xeon).", "r²SCAN relaxation in a fixed cell, 3 runs (2×2×2 k-mesh): from 34 s (71 atoms, 6 steps) to 51 s (71 atoms, 7 steps) on 16 vCPUs (AMD EPYC), summing to 2.2 min.", "r²SCAN single point, 6 runs (71 atoms): from 21 s (2×2×2 k-mesh) to 2.1 min (2×2×2 k-mesh, spin-polarised) on 16 vCPUs, summing to 5.8 min.", "r²SCAN single point (9 atoms, 6×6×6 k-mesh): 7 s on 4 vCPUs (AMD EPYC).", "Together these used 2.4 vCPU-hours.", "Its runs, timed or not, include those on the perfect crystal, but not any shared ones behind its element's energy."]}}